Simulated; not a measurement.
{"formula": "CuMg2V2O8", "space_group": "P2_1/c", "property": "phonon spectrum", "method": {"name": "harmonic phonons by finite displacements in r²SCAN", "program": "The DFT code for the forces and phonopy 4.13 for the interpolation, with our own scripts for the force constants and sums", "known_error": "In our tests of r²SCAN on magnetic insulators, mostly with a U, the highest optical frequency at Γ, without any longitudinal shift, was typically 1% from the measured one and at worst 35% (17 crystals), and the entropy, which lacks the spins' part, up to 22% too low (4)."}, "notes": ["The force constants are from frozen waves at 8 distinct wavevectors, on a superlattice that is at least 11 Å across.", "The LO–TO splitting is from Born charges and ε∞ found by perturbation theory with PBEsol+U, on the crystal as relaxed in PBEsol+U, with a U of 7 eV on Cu and 2.4 eV on V, so the longitudinal modes and the highest frequency are less sure than the rest.", "The optical frequencies at Γ are without the shift of the longitudinal modes.", "The sums over the modes are given whether or not the crystal survives to each temperature, and leave out anharmonicity, thermal expansion and the spins' part.", "An instability between the calculated wavevectors could be missed, as could a weak one to a uniform strain.", "The Debye temperature is that of a Debye spectrum with the same mean frequency, and can lie far from the usual one, which rests on the sound waves.", "The dispersion's lines are in the reciprocal axes of the conventional cell, and run from Γ up to the wave that doubles the primitive cell. A point with * is interpolated, which is least sure for the lowest branches, and can make a real mode imaginary. At ζ = 0 the longitudinal modes have their shift for that direction.", "Wavevectors q are in the reciprocal axes of the conventional cell.", "The remaining notes are on the crystal's structure and ground state.", "A crystal with this formula and space group has been made, but this one began from another, predicted structure, and needn't have the same arrangement of atoms.", "r²SCAN can choose the wrong magnetic order, or give one to a crystal that really has none."], "caution": "The crystal's structure or ground state is in some doubt; see the notes after the results.", "structure": {"cell": {"a": 5.781, "b": 8.062, "c": 6.142, "beta": 92.73}, "sites": [["Cu", "2a", 0, 0, 0], ["Mg", "4e", 0.2807, 0.2494, 0.752], ["V", "4e", 0.2353, 0.6303, 0.9846], ["O", "4e", 0.0183, 0.2382, 1.0004], ["O", "4e", 0.2238, 0.5058, 0.7568], ["O", "4e", 0.246, 0.5077, 0.2024], ["O", "4e", 0.4873, 0.7416, 0.9903]], "relaxed_in": "r²SCAN", "starting_structure": "a calculated one from the Open Quantum Materials Database"}, "values": {"has_imaginary_modes": false, "highest_frequency_cm-1": 963, "optical_frequencies_at_gamma_cm-1": [116, 129, 129, 145, 148, 150, 161, 173, 182, 184, 193, 200, 205, 208, 210, 221, 222, 226, 233, 239, 242, 246, 252, 262, 269, 274, 280, 287, 308, 310, 314, 315, 323, 334, 343, 350, 353, 353, 364, 368, 376, 386, 393, 400, 407, 416, 422, 424, 424, 432, 446, 446, 456, 484, 486, 498, 499, 514, 515, 639, 651, 665, 691, 782, 790, 799, 800, 831, 833, 849, 852, 889, 907, 910, 921], "highest_longitudinal_frequency_at_gamma_cm-1": 963, "frequencies_at_zone_boundary_cm-1": {"q = (0, 1/2, 0)": [75, 75, 82, 82, 123, 123, 136, 136, 153, 153, 182, 182, 191, 191, 192, 192, 207, 207, 213, 213, 222, 222, 253, 253, 258, 258, 265, 265, 292, 292, 301, 301, 303, 303, 324, 324, 344, 344, 351, 351, 361, 361, 369, 369, 381, 381, 409, 409, 413, 413, 433, 433, 441, 441, 458, 458, 485, 485, 495, 495, 517, 517, 659, 659, 695, 695, 788, 788, 811, 811, 843, 843, 850, 850, 893, 893, 939, 939], "q = (1/2, 0, 0)": [89, 91, 108, 117, 122, 140, 150, 154, 155, 158, 177, 178, 185, 193, 193, 198, 198, 212, 216, 218, 223, 243, 247, 259, 263, 273, 275, 279, 290, 293, 298, 300, 315, 318, 322, 328, 334, 337, 353, 356, 359, 365, 371, 383, 388, 391, 400, 403, 410, 412, 421, 429, 440, 445, 447, 452, 474, 477, 489, 504, 507, 511, 642, 664, 700, 705, 788, 794, 802, 803, 834, 839, 848, 895, 900, 901, 912, 934], "q = (0, 0, 1/2)": [91, 91, 104, 104, 131, 131, 149, 149, 162, 162, 165, 165, 182, 182, 195, 195, 200, 200, 232, 232, 240, 240, 255, 255, 270, 270, 275, 275, 285, 285, 307, 307, 317, 317, 321, 321, 341, 341, 345, 345, 358, 358, 370, 370, 371, 371, 388, 388, 405, 405, 420, 420, 455, 455, 468, 468, 483, 483, 497, 497, 514, 514, 646, 646, 675, 675, 783, 783, 826, 826, 842, 842, 851, 851, 890, 890, 947, 947], "q = (1/2, 1/2, 0)": [94, 94, 116, 116, 123, 123, 138, 138, 147, 147, 176, 176, 189, 189, 192, 192, 224, 224, 233, 233, 242, 242, 249, 249, 257, 257, 287, 287, 290, 290, 296, 296, 304, 304, 324, 324, 332, 332, 351, 351, 365, 365, 370, 370, 387, 387, 393, 393, 414, 414, 437, 437, 445, 445, 451, 451, 481, 481, 497, 497, 509, 509, 674, 674, 691, 691, 790, 790, 797, 797, 832, 832, 867, 867, 897, 897, 930, 930], "q = (1/2, 1/2, 1/2)": [100, 100, 128, 128, 142, 142, 152, 152, 167, 167, 173, 173, 192, 192, 198, 198, 214, 214, 222, 222, 248, 248, 253, 253, 269, 269, 279, 279, 295, 295, 314, 314, 315, 315, 328, 328, 330, 330, 346, 346, 363, 363, 370, 370, 381, 381, 386, 386, 412, 412, 414, 414, 441, 441, 470, 470, 472, 472, 487, 487, 497, 497, 660, 660, 685, 685, 790, 790, 808, 808, 842, 842, 867, 867, 911, 911, 924, 924], "q = (0, 1/2, 1/2)": [102, 102, 106, 106, 111, 111, 140, 140, 148, 148, 166, 166, 190, 190, 198, 198, 203, 203, 222, 222, 250, 250, 255, 255, 273, 273, 276, 276, 303, 303, 309, 309, 316, 316, 328, 328, 330, 330, 340, 340, 357, 357, 363, 363, 375, 375, 375, 375, 407, 407, 414, 414, 452, 452, 469, 469, 492, 492, 495, 495, 526, 526, 659, 659, 666, 666, 788, 788, 814, 814, 837, 837, 849, 849, 891, 891, 950, 950], "q = (1/2, 0, 1/2)": [106, 106, 119, 119, 131, 131, 146, 146, 163, 163, 183, 183, 195, 195, 204, 204, 218, 218, 232, 232, 244, 244, 248, 248, 263, 263, 284, 284, 294, 294, 301, 301, 310, 310, 333, 333, 346, 346, 351, 351, 364, 364, 375, 375, 377, 377, 394, 394, 402, 402, 418, 418, 436, 436, 468, 468, 470, 470, 472, 472, 509, 509, 653, 653, 689, 689, 777, 777, 822, 822, 842, 842, 872, 872, 907, 907, 924, 924]}, "dispersion_cm-1": {"(ζ, 0, 0)": {"ζ = 0": [0, 0, 0, 116, 129, 130, 145, 148, 150, 161, 173, 182, 184, 193, 201, 205, 208, 212, 221, 222, 227, 233, 239, 242, 246, 252, 262, 269, 274, 280, 294, 308, 314, 315, 320, 323, 334, 343, 352, 353, 361, 368, 374, 376, 393, 400, 407, 409, 416, 422, 424, 432, 446, 446, 453, 459, 484, 486, 498, 499, 515, 517, 639, 651, 691, 725, 782, 790, 800, 800, 831, 833, 849, 889, 907, 908, 910, 934], "ζ = 1/4*": [52, 54, 94, 117, 127, 139, 147, 153, 159, 162, 173, 173, 185, 190, 192, 196, 209, 212, 218, 223, 230, 231, 238, 241, 259, 263, 268, 277, 279, 291, 306, 306, 311, 312, 324, 325, 335, 340, 350, 358, 363, 364, 365, 380, 394, 396, 403, 409, 413, 420, 424, 426, 442, 447, 449, 453, 478, 482, 494, 501, 513, 513, 646, 650, 698, 715, 785, 794, 797, 801, 835, 836, 847, 892, 904, 905, 910, 934], "ζ = 1/2": [89, 91, 108, 117, 122, 140, 150, 154, 155, 158, 177, 178, 185, 193, 193, 198, 198, 212, 216, 218, 223, 243, 247, 259, 263, 273, 275, 279, 290, 293, 298, 300, 315, 318, 322, 328, 334, 337, 353, 356, 359, 365, 371, 383, 388, 391, 400, 403, 410, 412, 421, 429, 440, 445, 447, 452, 474, 477, 489, 504, 507, 511, 642, 664, 700, 705, 788, 794, 802, 803, 834, 839, 848, 895, 900, 901, 912, 934]}, "(0, ζ, 0)": {"ζ = 0": [0, 0, 0, 117, 129, 129, 145, 148, 150, 161, 173, 182, 184, 193, 200, 205, 208, 210, 221, 222, 226, 233, 241, 242, 246, 252, 263, 269, 274, 280, 287, 310, 311, 314, 315, 331, 343, 344, 350, 353, 353, 364, 376, 380, 386, 393, 400, 413, 416, 422, 424, 432, 440, 446, 446, 456, 484, 487, 498, 499, 514, 519, 651, 665, 691, 694, 782, 799, 800, 819, 833, 849, 852, 852, 889, 910, 921, 947], "ζ = 1/4*": [39, 42, 73, 106, 115, 126, 129, 146, 148, 173, 182, 185, 186, 190, 194, 194, 206, 210, 217, 217, 225, 227, 248, 248, 252, 253, 264, 269, 275, 285, 290, 306, 307, 317, 319, 331, 335, 349, 351, 354, 356, 360, 371, 377, 379, 394, 401, 411, 415, 417, 429, 435, 438, 444, 451, 458, 485, 487, 493, 500, 516, 517, 654, 663, 693, 695, 784, 795, 805, 816, 836, 849, 850, 851, 889, 901, 930, 945], "ζ = 1/2": [75, 75, 82, 82, 123, 123, 136, 136, 153, 153, 182, 182, 191, 191, 192, 192, 207, 207, 213, 213, 222, 222, 253, 253, 258, 258, 265, 265, 292, 292, 301, 301, 303, 303, 324, 324, 344, 344, 351, 351, 361, 361, 369, 369, 381, 381, 409, 409, 413, 413, 433, 433, 441, 441, 458, 458, 485, 485, 495, 495, 517, 517, 659, 659, 695, 695, 788, 788, 811, 811, 843, 843, 850, 850, 893, 893, 939, 939]}, "(0, 0, ζ)": {"ζ = 0": [0, 0, 0, 116, 129, 133, 145, 148, 150, 161, 173, 182, 185, 193, 200, 205, 208, 212, 221, 222, 231, 233, 239, 242, 246, 262, 268, 269, 274, 280, 288, 308, 314, 314, 315, 323, 334, 343, 350, 353, 358, 365, 368, 376, 393, 394, 400, 407, 416, 422, 424, 432, 437, 446, 446, 474, 484, 486, 498, 499, 514, 515, 639, 651, 665, 691, 782, 790, 800, 831, 833, 845, 849, 879, 889, 907, 910, 963], "ζ = 1/4*": [46, 55, 88, 111, 129, 142, 142, 149, 152, 163, 166, 179, 181, 188, 190, 197, 206, 212, 223, 227, 231, 243, 245, 254, 260, 261, 265, 280, 281, 290, 294, 301, 308, 315, 320, 322, 338, 348, 348, 350, 358, 359, 370, 374, 378, 389, 394, 400, 401, 416, 419, 437, 445, 445, 458, 475, 477, 491, 496, 497, 514, 515, 641, 650, 666, 688, 783, 785, 813, 830, 830, 845, 850, 869, 889, 896, 929, 959], "ζ = 1/2": [91, 91, 104, 104, 131, 131, 149, 149, 162, 162, 165, 165, 182, 182, 195, 195, 200, 200, 232, 232, 240, 240, 255, 255, 270, 270, 275, 275, 285, 285, 307, 307, 317, 317, 321, 321, 341, 341, 345, 345, 358, 358, 370, 370, 371, 371, 388, 388, 405, 405, 420, 420, 455, 455, 468, 468, 483, 483, 497, 497, 514, 514, 646, 646, 675, 675, 783, 783, 826, 826, 842, 842, 851, 851, 890, 890, 947, 947]}}, "density_of_states": {"bin_width_cm-1": 50, "percent_of_modes": [0, 2, 7, 10, 10, 10, 11, 11, 8, 8, 3, 0, 1, 4, 0, 3, 5, 4, 3, 0]}, "mean_frequency_cm-1": 404, "mean_frequency_by_element_cm-1": {"Cu": 203, "Mg": 304, "V": 409, "O": 454}, "debye_temperature_of_the_mean_frequency_K": 776, "widest_gap_cm-1": 113, "branch_groups": [{"branches": 62, "range_cm-1": [0, 526], "kinetic_energy_percent": {"O": 58, "Mg": 19, "V": 13}}, {"branches": 4, "range_cm-1": [639, 726], "kinetic_energy_percent": {"O": 71, "V": 27}}, {"branches": 12, "range_cm-1": [771, 963], "kinetic_energy_percent": {"O": 76, "V": 23}}], "zero_point_energy_meV_per_atom": 75.2, "vibrational_free_energy_meV_per_atom": {"50 K": 75, "100 K": 74, "200 K": 67, "298 K": 53, "600 K": -24, "1000 K": -180}, "vibrational_entropy_J_per_K_mol_atoms": {"50 K": 0.6, "100 K": 3.3, "200 K": 10.3, "298 K": 16.8, "600 K": 31.3, "1000 K": 43.2}, "isochoric_heat_capacity_J_per_K_mol_atoms": {"50 K": 1.7, "100 K": 6.5, "200 K": 14.1, "298 K": 18.1, "600 K": 22.6, "1000 K": 24.0}, "isochoric_specific_heat_at_298_K_J_per_g_K": 0.688, "mean_on_site_force_constant_N_per_m": {"Cu": 205, "Mg": 148, "V": 753, "O": 245}, "rms_displacement_along_one_axis_at_298_K_Å": {"Cu": 0.078, "Mg": 0.078, "V": 0.065, "O": 0.082}, "rms_displacement_along_one_axis_at_0_K_Å": {"Cu": 0.041, "Mg": 0.052, "V": 0.037, "O": 0.056}, "rms_displacement_by_axis_at_298_K_Å": {"Cu": {"a": 0.091, "b": 0.062, "c": 0.081}, "Mg": {"a": 0.08, "b": 0.082, "c": 0.073}, "V": {"a": 0.061, "b": 0.064, "c": 0.069}, "O": {"a": 0.083, "b": 0.08, "c": 0.084}}}, "ground_state": {"method": "r²SCAN", "program": "dft", "energy_above_hull_meV_per_atom": 23, "magnetic_order": "ferromagnetic", "kind_of_order_is_decided_in_this_method": false}, "notes_on_the_results": {"notes": ["The zone's boundary is listed only where a wave doubles the cell. The softest mode there has 32% of its kinetic energy on O, 30% on Cu, 25% on V and 14% on Mg. Cu moves furthest.", "The forces are those of its calculated ferromagnetic order at 0 K.", "The remaining notes are on the crystal's structure and ground state.", "Another structure of this formula, one from the Materials Project in space group P2_1/c too but with its atoms arranged differently, lies 15 meV per atom below the crystal.", "The magnetic order is undecided, since the lowest states are too close to rank with confidence.", "The gap depends on the order: in r²SCAN and on the same k-points, another state, with opposed spins and no net moment, has a gap that is 0.11 eV wider.", "Without a U, the gap in r²SCAN of a compound with moments on an open d shell can be several times too narrow."]}, "run_times": {"this_property": ["r²SCAN single point, 186 runs (spin-polarised): from 32 s (26 atoms, 96 k-points) to 5.7 min (52 atoms, 48 k-points) on 16 vCPUs, summing to 6.3 h.", "PBEsol+U single point, 2 runs (26 atoms, 36 k-points, spin-polarised): 46 to 60 s each on 4 vCPUs (Intel Xeon).", "PBEsol+U single point (26 atoms, 144 k-points, spin-polarised): 40 s on 16 vCPUs (Intel Xeon).", "PBEsol+U search for the lowest filling of the orbitals (26 atoms, 8 k-points, spin-polarised, light settings): 84 s on 4 vCPUs (Intel Xeon).", "PBEsol+U relaxation (26 atoms, 36 k-points, spin-polarised, 5 steps): 12 s on 16 vCPUs (AMD EPYC).", "PBEsol+U single point with band energies, 2 runs (26 atoms, 144 k-points, spin-polarised): 25 s (bands at 5 k-points) and 28 s (bands at 99 k-points) on 16 vCPUs.", "PBEsol+U DFPT permittivity and Born charges with their ground state (26 atoms, 60 k-points, further k-points of its own for the field's response, spin-polarised): 2.3 min on 16 vCPUs (Intel Xeon).", "phonopy, phonon spectrum and thermal properties from given force constants (26 atoms): 9 s on 4 vCPUs (AMD EPYC).", "phonopy, phonon density of states from given force constants (26 atoms): 4 s on 4 vCPUs (AMD EPYC).", "phonopy, phonon dispersion from given force constants (26 atoms): 2 s on 4 vCPUs (AMD EPYC).", "Together these used 102 vCPU-hours."]}}